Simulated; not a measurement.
{"formula": "Ag2ZnSiSe4", "space_group": "I-4", "property": "Bader charges", "method": {"name": "r²SCAN, with Bader's analysis of the density", "program": "our DFT code", "known_error": "In our tests on over 100 crystals, our DFT code's and VASP's mean charges of an element differed by 0.01 e in the median, and by about 0.3 e at most, in perchlorates, where our DFT code's match a calculation with all the electrons."}, "notes": ["A Bader charge is not an oxidation state: in a salt it's usually smaller, and in an alloy it also counts how the atoms share the space.", "Our own script averages the atoms' charges, and gives any maximum of the density on a bond between two like atoms of a non-metal or metalloid to those atoms.", "The remaining notes are on the crystal's structure and ground state.", "r²SCAN puts Cu's and Ag's filled d levels too high, so such a compound's gap is typically 0.6 to 1.1 eV too narrow, and can close."], "values": {"mean_charges_e": {"Ag": 0.36, "Zn": 0.84, "Si": 2.19, "Se": -0.93}, "mean_basin_volumes_Å3": {"Ag": 23.3, "Zn": 14.7, "Si": 8.8, "Se": 30.7}}, "structure": {"cell": {"a": 5.981, "c": 10.79}, "sites": [["Ag", "2a", 0, 0, 0], ["Ag", "2c", 0, 0.5, 0.25], ["Zn", "2b", 0, 0, 0.5], ["Si", "2d", 0, 0.5, 0.75], ["Se", "8g", 0.2096, 0.2645, 0.6295]], "relaxed_in": "r²SCAN", "starting_structure": "a calculated one, made by putting other elements into a structure from the Materials Project or the Crystallography Open Database and relaxing it with the learned potential PET-OMat"}, "ground_state": {"method": "r²SCAN", "program": "our DFT code", "energy_above_hull_meV_per_atom": 6, "magnetic_order": "none"}, "run_times": {"this_property": ["Our DFT code, r²SCAN single point with Bader charges (8 atoms, 200 k-points): 34 s on 4 vCPUs (Intel Xeon)."]}}